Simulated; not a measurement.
{"formula": "TiTaPt2", "space_group": "P4/mmm", "property": "a calculation that gave no result", "of": {"calculation": "the spins' linear response", "settings": {"transition": "Néel", "functional": "r2SCAN"}}, "method": {"name": "the spins' linear response, for the crystal as relaxed in r²SCAN", "program": "dft"}, "caution": "The crystal's structure or ground state is in some doubt; see the notes after the results.", "structure": {"cell": {"a": 3.951, "c": 4.016}, "sites": [["Ti", "1a", 0, 0, 0], ["Ta", "1c", 0.5, 0.5, 0], ["Pt", "2e", 0, 0.5, 0.5]], "relaxed_in": "r²SCAN", "starting_structure": "a calculated one from the Alexandria database"}, "ground_state": {"method": "r²SCAN", "program": "dft", "energy_above_hull_meV_per_atom": 48, "magnetic_order": "antiferromagnetic", "kind_of_order_is_decided_in_this_method": false}, "notes_on_the_results": {"notes": ["The calculation in r²SCAN gave no ordering temperature. On the response's finer mesh some of its spins lose over half of their moment, which makes it another magnetic state, so there are no values.", "The remaining notes are on the crystal's structure and ground state.", "The magnetic order is undecided, since the lowest states are too close to rank with confidence. Only some starts reach its moments, and DFT often gives such a metal moments that the real one lacks, so this one's may not be real."]}, "run_times": {"this_calculation": ["r²SCAN single point (8 atoms, 128 k-points, spin-polarised, light settings): 13 s on 4 vCPUs (Intel Xeon).", "r²SCAN single point with exchange couplings (8 atoms, 686 k-points, spin-polarised): 21 min on 16 vCPUs (Intel Xeon).", "Together these used 5.6 vCPU-hours."]}}